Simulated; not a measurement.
{"formula": "BiCdO2Cl", "space_group": "P2_1/m", "property": "Seebeck coefficient against doping and temperature", "of": {"carriers": "holes"}, "method": {"name": "Boltzmann equation at a constant relaxation time, on r²SCAN's bands with spin–orbit coupling and without rVV10", "program": "The DFT code and BoltzTraP2 26.3.1", "known_error": "In our only tests with gaps over 1 eV in r²SCAN, on three oxides and TiCoSb, whose gaps reach 2.2 eV, it fell short of all 14 measured coefficients, typically by a third."}, "notes": ["BoltzTraP2 interpolated the bands from 316 k-points that symmetry leaves distinct, and misses further points near the edges by about 1 meV.", "Each mass is that of one parabolic band with as many holes and the same conductivity or Seebeck coefficient.", "The values without an axis are for grains of all orientations side by side. In so low a symmetry the axes are the conductivity's principal ones, which are found anew at each doping and temperature.", "While one sign of carrier conducts, the coefficient depends on how the relaxation time changes with energy, and not on its length. The second set of values has scattering in proportion to the density of states, which in doped crystals missed measurements by more, nearly always falling short, and sometimes had the wrong sign.", "Doping only moves the Fermi level in the static crystal's bands, which is crude at 10²¹ per cm³. Phonon drag and polarons are left out, and whether the crystal can be so doped or so heated isn't calculated.", "The remaining notes are on the crystal's structure and ground state.", "Without spin–orbit coupling, a wide gap in r²SCAN+rVV10 of an oxide of Bi is typically within about 10% of the measured edge of absorption."], "caution": "Some of these results are doubtful; see the notes after them.", "structure": {"cell": {"a": 6.035, "b": 4.132, "c": 7.586, "beta": 101.66}, "sites": [["Bi", "2e", 0.193, 0.25, 0.406], ["Cd", "2e", 0.1616, 0.25, 0.9083], ["O", "2e", 0.956, 0.25, 0.5921], ["O", "2e", 0.9876, 0.25, 0.1467], ["Cl", "2e", 0.5448, 0.25, 0.8171]], "relaxed_in": "r²SCAN+rVV10", "starting_structure": "a measured one from the Crystallography Open Database"}, "values": {"net_doping_per_cm3": [1e+18, 1e+19, 1e+20, 1e+21], "seebeck_coefficient_microvolt_per_K": {"300 K": [661, 464, 272, 116], "600 K": [773, 574, 378, 195], "900 K": [823, 625, 427, 234]}, "seebeck_coefficient_with_scattering_by_density_of_states_microvolt_per_K": {"300 K": [580, 382, 192, 62], "600 K": [699, 501, 306, 136], "900 K": [768, 570, 373, 190]}, "seebeck_coefficient_by_axis_microvolt_per_K": {"best conducting": {"300 K": [685, 488, 296, 137], "600 K": [790, 592, 395, 206], "900 K": [830, 632, 434, 237]}, "second": {"300 K": [635, 437, 243, 82], "600 K": [747, 549, 353, 178], "900 K": [813, 614, 417, 230]}, "third": {"300 K": [636, 438, 244, 74], "600 K": [734, 535, 339, 159], "900 K": [799, 601, 404, 218]}}, "conductivity_over_relaxation_time_1e18_per_ohm_m_s": {"300 K": [0.01, 0.1, 0.96, 7.3], "600 K": [0.0073, 0.073, 0.72, 6.5], "900 K": [0.0062, 0.062, 0.61, 5.8]}, "conductivity_over_relaxation_time_by_axis_1e18_per_ohm_m_s": {"best conducting": {"300 K": [0.016, 0.16, 1.5, 14], "600 K": [0.014, 0.14, 1.4, 13], "900 K": [0.012, 0.12, 1.2, 12]}, "second": {"300 K": [0.0094, 0.093, 0.87, 5.3], "600 K": [0.0054, 0.054, 0.52, 4.3], "900 K": [0.0042, 0.042, 0.41, 3.8]}, "third": {"300 K": [0.005, 0.049, 0.46, 2.8], "600 K": [0.0027, 0.027, 0.26, 2.1], "900 K": [0.002, 0.02, 0.19, 1.7]}}, "fermi_level_below_the_valence_band_top_eV": {"300 K": [-0.14, -0.08, -0.01, 0.07], "600 K": [-0.34, -0.22, -0.1, 0.04], "900 K": [-0.56, -0.39, -0.21, -0.01]}, "conductivity_mass_in_electron_masses": {"300 K": [2.8, 2.8, 2.9, 3.8], "600 K": [3.9, 3.9, 3.9, 4.3], "900 K": [4.6, 4.6, 4.6, 4.9]}, "seebeck_mass_in_electron_masses": {"300 K": [3.7, 3.7, 3.8, 4.3], "600 K": [4.3, 4.4, 4.4, 4.6], "900 K": [4.3, 4.3, 4.3, 4.3]}, "highest_power_factor_over_relaxation_time_1e10_W_per_m_K2_s": {"300 K": 10, "600 K": 25, "900 K": 32}, "doping_at_that_power_factor_per_cm3": {"300 K": 6e+20, "600 K": 1e+21, "900 K": 1e+21}, "seebeck_coefficient_at_that_power_factor_microvolt_per_K": {"300 K": 146, "600 K": 195, "900 K": 234}, "gap_of_these_bands_eV": 3.41}, "ground_state": {"method": "r²SCAN+rVV10", "program": "dft", "energy_above_hull_meV_per_atom": 0, "magnetic_order": "none"}, "notes_on_the_results": {"notes": ["The bands have a gap of 3.41 eV, against a gap of 3.51 eV without spin–orbit coupling.", "Within 0.3 eV of their top, the valence bands have maxima at a point near k = (0.18, 0, 0.25) (2 valleys), at the zone-boundary point k = (0.5, 0.5, 0) (one valley, shared by 2 bands, 0.15 eV lower) and at a point near k = (0.1, 0.2, −0.5) (2 valleys, 0.29 eV lower). Here k is in the reciprocal axes of the conventional cell. Valleys with a barrier of under 15 meV between them count as one.", "The highest power factor is sought among the dopings of 10¹⁷ to 10²¹ per cm³ that give the coefficient the carriers' own sign, and leave the Fermi level within 0.5 eV of the gap. At 600 and 900 K it is still rising at one of those limits."]}, "run_times": {"this_property": ["r²SCAN single point, 2 runs (10 atoms): 11 s (48 k-points) and 17 s (200 k-points) on 4 vCPUs.", "r²SCAN single point with band energies (10 atoms, 48 k-points, bands at 121 k-points): 5 s on 16 vCPUs (AMD EPYC).", "r²SCAN single point with band energies (10 atoms, 48 k-points, bands at 41 k-points): 9 s on 4 vCPUs (Intel Xeon).", "r²SCAN+SOC single point with band energies, 3 runs (10 atoms, 48 k-points): from 14 s (bands at 41 k-points) to 31 s (bands at 248 k-points) on 16 vCPUs (AMD EPYC), summing to 60 s.", "BoltzTraP2, band interpolation and Boltzmann transport (10 atoms, 9 bands, 316 irreducible k-points): 7 s on 4 vCPUs (AMD EPYC).", "BoltzTraP2, band interpolation and search for valleys (10 atoms, 9 bands, 316 irreducible k-points): 4 s on 4 vCPUs (AMD EPYC).", "Together these used 21 vCPU-minutes."]}}